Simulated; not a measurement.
{"formula": "ZnZr(SO4)3", "space_group": "R3c", "property": "relaxed structure and formation energy", "method": {"name": "r²SCAN", "program": "dft", "known_error": "On oxides and halides in our tests, it missed measured formation enthalpies by 0.07 eV per atom and volumes by 1% on average. Its competing phases and elements may have used any of our builds. Put on one zero, their energies agreed within 0.13 meV per atom in nine of ten, but about one magnetic run in fifty ended in another state."}, "notes": ["A learned potential took the relaxation's first steps, and DFT finished it. No distortion of lower symmetry was looked for, except any that an order of spins or orbitals brings, so the crystal may be unstable against one.", "The hull is built from a list of measured and predicted phases of these elements, in the same method. Most of those were relaxed by a learned potential and then loosely by DFT, which in a few left the potential's cell as it was.", "In our tests the cohesive energies of 22 transition metals missed by 0.4 eV per atom on average, and a compound carries its elements' errors in proportion.", "A label such as O1 counts that element's sites, in the structure's order.", "Our list of phases has no other structure of this formula, so none was compared.", "The relaxed crystal is itself among the listed phases, one from the Materials Project.", "The gap in r²SCAN is typically 20 to 30% too narrow, by our tests."], "values": {"formation_energy_eV_per_atom": -1.882, "energy_above_hull_meV_per_atom": 0, "cohesive_energy_eV_per_atom": 4.83, "band_gap_eV": 4.67, "gap_is_direct": true, "least_direct_gap_eV": 4.67, "density_g_per_cm3": 2.97, "volume_Å3_per_atom": 14.65, "magnetic_order": "none", "dimensions_of_bonding": 3, "is_polar": true, "nearest_neighbours_Å": {"S–O": 1.44, "Zn–O": 2.05, "Zr–O": 2.06}, "neighbours": {"Zn": "6 O at 2.05 Å [ZnO₆ octahedron, angles 87 to 93°]", "Zr": "6 O (3 at 2.06 and 3 at 2.09 Å) [ZrO₆ octahedron]", "S": "4 O (1 at 1.44, 1 at 1.45 and 2 at 1.50 Å)", "O1 and O3": "1 S at 1.50 Å and 1 Zr at 2.06 to 2.09 Å (S–O–Zr 152 to 157°)", "O2 and O4": "1 S at 1.44 to 1.45 Å and 1 Zn at 2.05 Å (S–O–Zn 151 to 153°)"}, "lowest_mixture_of_other_formulas": [{"formula": "Zr(SO4)2", "space_group": "Pnma", "share_of_atoms": 0.647, "formation_energy_eV_per_atom": -2.044, "structure_is_from": "the Materials Project"}, {"formula": "ZnSO4", "space_group": "Pnma", "share_of_atoms": 0.353, "formation_energy_eV_per_atom": -1.566, "structure_is_from": "the Materials Project"}], "energy_above_that_mixture_meV_per_atom": -7}, "structure": {"cell": {"a": 8.74, "c": 22.583}, "sites": [["Zn", "6a", 0, 0, 0.0005], ["Zr", "6a", 0, 0, 0.2105], ["S", "18b", 0.0121, 0.2945, 0.1021], ["O", "18b", 0.0285, 0.2083, 0.7615], ["O", "18b", 0.0384, 0.2132, 0.0501], ["O", "18b", 0.1534, 0.4644, 0.8222], ["O", "18b", 0.1598, 0.4693, 0.112]], "relaxed_in": "r²SCAN", "before_relaxation": {"source": "a calculated one from the Materials Project", "space_group": "R3c", "cell": {"a": 8.848, "c": 22.73}, "sites": [["Zn", "6a", 0, 0, 0], ["Zr", "6a", 0, 0, 0.2089], ["S", "18b", 0.0067, 0.2935, 0.1021], ["O", "18b", 0.0258, 0.2033, 0.7618], ["O", "18b", 0.0303, 0.2108, 0.0501], ["O", "18b", 0.1548, 0.457, 0.8224], ["O", "18b", 0.1564, 0.4666, 0.112]]}}, "notes_on_the_results": {"notes": ["Through its 6 O, Zn shares corners with 6 S. Through its 6 O, Zr shares corners with 6 S. Through its 4 O, S shares corners with 2 Zn and 2 Zr.", "The formation energy is relative to hcp Zn, ω-Zr (lower in r²SCAN than its usual form), orthorhombic S₈ and O₂ molecules.", "No moments survive from a start with parallel spins.", "The band gap is direct, at Γ. The conduction bands are as low at the zone-boundary point k = (0, 0.5, 1), to within 0.01 eV. Here k is in the reciprocal axes of the conventional cell."]}, "run_times": {"relaxation_and_ground_state": ["The learned potential PET-MAD, first guess at the structure, which DFT may not use (34 atoms): 20 s on 4 vCPUs (AMD EPYC).", "r²SCAN single point (34 atoms, 25 k-points, spin-polarised): 29 s on 4 vCPUs (AMD EPYC).", "r²SCAN single point (34 atoms, 108 k-points): 18 s on 16 vCPUs (AMD EPYC).", "r²SCAN relaxation (34 atoms, 25 k-points, 9 steps): 25 s on 16 vCPUs (AMD EPYC).", "r²SCAN single point with band energies, 2 runs (34 atoms, 25 k-points): 18 s (bands at 19 k-points) and 21 s (bands at 35 k-points) on 16 vCPUs (AMD EPYC).", "Together these used 25 vCPU-minutes."]}}